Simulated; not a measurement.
{"formula": "Na4Ga3Ge3O12Cl", "space_group": "P-43n", "property": "band gap", "method": {"name": "HSE06, without phonons or spin–orbit coupling, but for the values that name the coupling", "program": "dft", "known_error": "In our tests on crystals other than halides to which it gave 4 to 6 eV, HSE06 missed 14 measured band gaps by 0.4 eV on average, nearly always too narrow, and 28 edges of absorption by as much, either way."}, "values": {"band_gap_eV": 5.46, "gap_type": "direct", "valence_top_at": "Γ", "conduction_bottom_at": "Γ", "least_direct_gap_eV": 5.46, "band_gap_with_spin_orbit_eV": 5.45}, "structure": {"cell": {"a": 9.115}, "sites": [["Na", "8e", 0.1694, 0.1694, 0.1694], ["Ga", "6c", 0.25, 0.5, 0], ["Ge", "6d", 0.25, 0, 0.5], ["O", "24i", 0.0826, 0.3618, 0.6454], ["Cl", "2a", 0, 0, 0]], "relaxed_in": "r²SCAN", "starting_structure": "a calculated one from the Materials Cloud three-dimensional crystals database, as copied in the data set Massive Atomic Diversity"}, "ground_state": {"method": "r²SCAN", "program": "dft", "energy_above_hull_meV_per_atom": 0, "band_gap_eV": 4.28, "magnetic_order": "none"}, "notes_on_the_results": {"notes": ["The valence bands are as high at M, to within 0.01 eV.", "The gap with spin–orbit coupling is HSE06's, less the 0.01 eV that the coupling takes from the gap in r²SCAN on this structure."]}, "run_times": {"this_property": ["HSE06 single point (46 atoms, 2×2×2 k-mesh): 28 s on 16 vCPUs (AMD EPYC).", "r²SCAN+SOC single point with band energies (46 atoms, 3×3×3 k-mesh, with a search for the band edges over many further k-points): 3.3 min on 16 vCPUs (AMD EPYC).", "Together these used 60 vCPU-minutes.", "Of these, the runs added for a study of the band edges with spin–orbit coupling (methods run: r²SCAN+SOC) used 53 vCPU-minutes.", "A calculation may also rest on runs that weren't added for it."]}}